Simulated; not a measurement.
{"formula": "C7H14MnO12", "space_group": "P-1", "property": "orbital make-up of the electronic states", "method": {"name": "r²SCAN+U+rVV10 (U = 1.7 eV on Mn), with Löwdin's projections of the states", "program": "our DFT code", "known_error": "In our tests on eleven compounds of Cr to Ni, VASP's U, which acts on other orbitals than our DFT code's, gave the d states 1 to 9 points more of the valence edge, in one made the lowest empty state another band's, and moved the d states' centre up by up to 0.4 eV and the anion's p down by up to 0.6 in the five where those were compared, while another choice of orbitals often changes a share by 10 to 60% of itself."}, "notes": ["Our DFT code projects the states on free atoms' orbitals, made orthogonal by Löwdin's method, and our own script averages over energy, so counts and shares are approximate.", "A shell's centre is the mean energy of the middle 80% of its filled states, over all its element's atoms, and its marks are the means around their 10% and 90% points. Its count includes its share of the bonds, so a formally empty shell has one too.", "What a shell has below the lowest energy that is counted, as in the 2s bands of N, O and F, is left out, so its count can be short.", "Energies are from the valence-band top, and states are counted down to −12 eV. A shell may have gaps between its marks, so its centre is a mean and needn't be a level. Weight in a distant band can pull a mark far out, and the centre too.", "The U lowers the filled states of the shell that it acts on and raises the empty ones, so these figures depend on its size.", "The shares of the highest filled and the lowest empty state are means over any states that are degenerate with them. Those within 0.3 eV can differ, since a flatter band nearby can outweigh that state.", "The rest of the states lies in shells that aren't named, such as most elements' outer s, or in no orbital, as between the atoms. Most metals' empty p shells aren't projected on, so their neighbours' counts and shares take in part of that weight.", "The remaining notes are on the crystal's structure and ground state.", "In our tests on oxides of divalent Mn or Ni, the gap in r²SCAN with a U was mostly too narrow, by up to 1.8 eV.", "r²SCAN+U+rVV10 can choose the wrong magnetic order, or give one to a crystal that really has none."], "structure": {"cell": {"a": 7.249, "b": 9.976, "c": 10.147, "alpha": 61.63, "beta": 76.85, "gamma": 69.09}, "sites": [["Mn", "2i", 0.1811, 0.2403, 0.132], ["H", "2i", -0.0082, 0.8358, 0.2084], ["H", "2i", 0.0234, 0.9619, 0.6694], ["H", "2i", 0.0694, 0.8337, 0.6113], ["H", "2i", 0.1389, 0.8601, 0.9667], ["H", "2i", 0.2657, 0.9935, 0.0465], ["H", "2i", 0.2821, 0.5494, 0.6273], ["H", "2i", 0.2668, 0.7057, 0.7947], ["H", "2i", 0.3606, 0.8388, 0.9483], ["H", "2i", 0.3582, 0.1681, 0.3947], ["H", "2i", 0.4021, 0.9235, 0.18], ["H", "2i", 0.4091, 0.4375, 0.9133], ["H", "2i", 0.4058, 0.3077, 0.8679], ["H", "2i", 0.4728, 0.0369, 0.3389], ["H", "2i", 0.4854, 0.6893, 0.7932], ["C", "2i", 0.06, 0.58, 0.1485], ["C", "2i", 0.078, 0.7248, 0.2901], ["C", "2i", 0.1279, 0.7187, 0.4222], ["C", "2i", 0.126, 0.5897, 0.2731], ["C", "2i", 0.2368, 0.5644, 0.5254], ["C", "2i", 0.2778, 0.4358, 0.4987], ["C", "2i", 0.3808, 0.267, 0.6039], ["O", "2i", 0.0037, 0.7102, 0.0362], ["O", "2i", 0.0542, 0.8462, 0.705], ["O", "2i", 0.0759, 0.839, 0.4471], ["O", "2i", 0.0579, 0.4465, 0.1704], ["O", "2i", 0.2336, 0.9213, 0.9313], ["O", "2i", 0.2233, 0.4465, 0.3749], ["O", "2i", 0.299, 0.0178, 0.1202], ["O", "2i", 0.388, 0.1486, 0.3048], ["O", "2i", 0.3933, 0.6262, 0.8304], ["O", "2i", 0.4064, 0.3255, 0.9547], ["O", "2i", 0.4006, 0.16, 0.566], ["O", "2i", 0.4361, 0.2507, 0.7205]], "relaxed_in": "r²SCAN+U+rVV10 (U = 1.7 eV on Mn)", "starting_structure": "a measured one from the Crystallography Open Database"}, "values": {"filled_shells": {"Mn 3d": {"electrons_per_atom": 5.1, "centre_eV": -1.73, "lower_mark_eV": -4.7, "upper_mark_eV": 0.0}, "H 1s": {"electrons_per_atom": 0.4, "centre_eV": -7.5, "lower_mark_eV": -8.8, "upper_mark_eV": -4.9}, "C 2p": {"electrons_per_atom": 2.1, "centre_eV": -5.94, "lower_mark_eV": -9.4, "upper_mark_eV": -2.0}, "O 2p": {"electrons_per_atom": 4.8, "centre_eV": -4.5, "lower_mark_eV": -8.3, "upper_mark_eV": -1.7}}, "shares_within_0.3_eV_of_the_valence_band_top_percent": {"Mn 3d": 62, "O 2p": 30, "C 2p": 2, "the rest": 5}, "shares_within_0.3_eV_of_the_conduction_band_bottom_percent": {"C 2p": 58, "O 2p": 38, "Mn 3d": 1, "the rest": 3}, "shares_of_the_highest_filled_state_percent": {"Mn 3d": 61, "O 2p": 33, "C 2p": 1, "the rest": 4}, "shares_of_the_lowest_empty_state_percent": {"C 2p": 58, "O 2p": 37, "Mn 3d": 1, "the rest": 3}}, "ground_state": {"method": "r²SCAN+U+rVV10", "program": "our DFT code", "energy_above_hull_meV_per_atom": 110, "magnetic_order": "antiferromagnetic"}, "notes_on_the_results": {"notes": ["The remaining notes are on the crystal's structure and ground state.", "Its volume ends 5% smaller than in the measured structure from which it began. The calculation leaves out thermal and zero-point expansion."]}, "run_times": {"this_property": ["Our DFT code, r²SCAN+U+rVV10 single point with density of states (68 atoms, 36 k-points, 392-point k-mesh for the density of states, spin-polarised): 19 min on 16 vCPUs (Intel Xeon)."]}}